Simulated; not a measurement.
{"material": "amorphous Ge₃₄As₂₈Te₃₈", "family": "infrared chalcogenide glasses", "design": {"base": "Ge", "second": "As", "second_percent": 28, "third": "Te", "third_percent": 38, "fourth": null, "fourth_percent": 0}, "nominal_atomic_percent": {"As": 28.0, "Ge": 34.0, "Te": 38.0}, "method": "One cell of this glass, which learned potentials quenched from the melt and DFT then relaxed. One cell's values scatter about the glass's. The melts were cooled under a load, which was chosen to bring six trial glasses near their measured densities. So fast a quench leaves more disorder than a real glass has, and the composition may really crystallise or unmix. VASP then calculated the cells in r²SCAN+rVV10 at one k-point, without spin. A cell counts as relaxed if no force is over 0.15 eV/Å. A learned potential proposes how the ions follow a strain or a field, and directions in which it slides are pinned. That can leave one cell's modulus a fifth too high. The moduli are Voigt's averages, an upper bound. Neighbours are counted within 0.4 Å of the sum of their covalent radii but not across four-membered rings, and their means are over the atoms. The mean bond length averages each kind of bond's median. The formation energy is from the elements' crystals and molecules, whose runs had their own cutoff and k-meshes, with no correction. The electrons' responses are plain r²SCAN's. The spectrum is of independent electrons on a finer mesh, with the empty bands raised by HSE06's shift. Tauc's line is fitted where α is 100,000 to 400,000 per cm. The index is at 1550 nm, from that spectrum alone. The index leaves out the defects' absorption, below the Tauc gap or under 0.25 eV in r²SCAN. A nearly gapless cell's index can be a fifth from the others'.", "check_against_measurements": {"summary": "Against measurements on chalcogenide films and glasses, this method's mean error, and its root-mean-square error in a change, were: density 3% low and 4% (32 cases, and 1 with no value); Young's modulus 14% low and 20% (32 cases); index 7% high and 11% (18 cases); dielectric constant κ 4% high and 24% (8 cases, and 2 with no value); Tauc gap 22% low and 29% (27 cases). Over amorphous materials of all sorts, they were 1% high and 2% for 50 bond lengths, and 1% high and 13% for 53 coordination numbers. Between like materials the Tauc gap did no better than predicting no change. There were too few cases to judge dielectric constant κ. No formation energy or thermal conductivity was compared.", "properties": {"density": {"bar": "met", "least_change_taken_as_resolved": "10%"}, "Young's modulus": {"bar": "missed, with an error in a change of 20%, against a bar of 13% and 44% for predicting no change", "least_change_taken_as_resolved": "22%"}, "refractive index": {"bar": "missed, with an error in a change of 11%, against a bar of 3.5% and 22% for predicting no change", "least_change_taken_as_resolved": "13%"}, "mean bond length": {"bar": "missed, with an error in a change of 2.7% among films, against a bar of 2% and 22% for predicting no change", "least_change_taken_as_resolved": "4%"}, "mean coordination number": {"bar": "missed, with an error in a change of 13% (15% among films), against a bar of 10% and 69% for predicting no change", "least_change_taken_as_resolved": "17%"}}, "failed": {"Tauc gap, between like materials": "an error in a change of 29%, against a bar of 9% and 24% for predicting no change"}}, "atoms_in_the_cell": {"As": 28, "Ge": 34, "Te": 38}, "density_g_per_cm3": 5.157, "youngs_modulus_gpa": 27.431, "mean_coordination": 2.98, "mean_bond_length_angstrom": 2.577, "formation_energy_ev_per_atom": 0.073, "refractive_index": 4.389, "tauc_gap_ev": 0.559, "bulk_modulus_gpa": 19.97, "shear_modulus_gpa": 10.79, "hse06_gap_between_levels_at_gamma_ev": 0.904, "failures": ["It gave no response to a field. Its ε∞ was very uneven or far too large, as a level in the gap can make it, and is left out."], "structure_from_the_learned_potential": {"cubic_cell_side_angstrom": 14.454, "positions_angstrom": {"As": [[0.297, 11.341, 6.4], [8.367, 9.899, 6.075], [14.312, 2.672, 11.55], [10.272, 11.228, 6.986], [14.039, 14.422, 9.308], [9.302, 6.103, 10.245], [8.908, 0.289, 5.33], [10.969, 1.624, 4.826], [9.376, 8.478, 9.55], [4.631, 0.366, 11.607], [9.445, 8.498, 1.963], [13.618, 5.02, 12.11], [11.332, 4.502, 12.906], [9.68, 3.185, 8.173], [1.499, 8.601, 2.362], [8.718, 9.137, 14.167], [3.009, 1.888, 4.861], [6.647, 12.356, 10.703], [10.502, 7.704, 7.511], [11.83, 5.58, 0.592], [10.747, 6.79, 12.138], [12.772, 6.831, 10.582], [0.484, 4.946, 0.201], [11.851, 14.143, 8.209], [10.283, 14.358, 10.146], [9.923, 2.354, 10.462], [0.773, 1.029, 5.226], [11.34, 5.791, 8.819]], "Ge": [[2.592, 1.548, 0.55], [6.854, 7.579, 13.989], [9.631, 4.115, 2.871], [11.543, 1.919, 7.231], [10.172, 12.558, 13.463], [4.886, 7.44, 5.645], [5.448, 10.686, 12.431], [2.192, 9.849, 6.954], [4.152, 2.741, 11.818], [7.6, 0.956, 3.305], [11.765, 9.389, 1.487], [2.888, 7.95, 0.371], [10.635, 13.385, 1.457], [0.165, 12.098, 8.759], [8.001, 1.788, 7.044], [12.087, 3.703, 2.176], [13.689, 3.79, 4.129], [0.671, 1.469, 7.645], [9.546, 6.067, 1.344], [4.849, 10.536, 1.733], [7.527, 1.923, 10.756], [3.672, 11.281, 8.312], [2.706, 5.613, 13.773], [6.114, 11.034, 8.687], [0.275, 8.787, 10.468], [1.394, 6.53, 3.782], [1.628, 13.189, 5.465], [0.488, 2.589, 14.012], [12.233, 9.579, 7.099], [10.855, 11.769, 4.673], [2.058, 3.475, 10.772], [7.388, 8.998, 8.212], [3.239, 0.547, 2.855], [8.152, 5.799, 6.66]], "Te": [[5.415, 7.28, 8.178], [3.135, 10.509, 13.992], [2.894, 2.543, 8.484], [5.604, 13.846, 2.662], [12.701, 10.531, 9.698], [6.794, 0.296, 8.807], [3.677, 9.593, 4.808], [7.022, 11.164, 0.122], [10.293, 4.91, 5.262], [12.885, 1.6, 0.834], [6.852, 3.488, 3.408], [2.861, 14.019, 13.315], [6.26, 3.579, 6.151], [3.163, 5.535, 5.462], [6.717, 11.962, 6.308], [4.412, 3.37, 14.389], [9.201, 1.201, 1.287], [7.168, 7.023, 4.477], [1.093, 7.786, 8.084], [13.441, 6.391, 4.708], [2.138, 11.458, 10.405], [13.889, 7.913, 0.824], [7.905, 5.234, 13.906], [8.918, 11.298, 11.208], [6.891, 0.693, 12.969], [1.518, 4.154, 2.537], [5.208, 7.726, 1.629], [2.449, 6.027, 11.158], [5.737, 8.138, 11.744], [12.037, 10.676, 13.684], [8.92, 11.876, 2.924], [6.017, 4.062, 10.576], [3.709, 13.566, 6.991], [11.895, 14.077, 12.146], [1.975, 12.685, 2.918], [12.328, 13.873, 4.204], [12.727, 10.173, 3.773], [13.518, 3.48, 7.854]]}}, "structure_relaxed_by_dft": {"cubic_cell_side_angstrom": 14.473, "positions_angstrom": {"As": [[0.25, 11.429, 6.493], [8.331, 9.972, 6.08], [14.402, 2.71, 11.613], [10.184, 11.361, 7.04], [14.106, 14.47, 9.37], [9.508, 6.091, 10.15], [8.818, 0.303, 5.38], [10.893, 1.599, 4.812], [9.485, 8.494, 9.458], [4.673, 0.296, 11.518], [9.473, 8.301, 1.853], [13.908, 5.061, 12.209], [11.574, 4.572, 12.913], [9.708, 3.176, 8.237], [1.555, 8.564, 2.207], [8.835, 8.93, 14.019], [2.847, 1.963, 4.64], [6.521, 12.283, 10.887], [10.483, 7.808, 7.326], [12.027, 5.684, 0.565], [11.043, 6.831, 11.969], [12.953, 6.658, 10.357], [0.575, 4.968, 0.249], [11.982, 14.159, 8.179], [10.365, 14.335, 10.064], [10.048, 2.295, 10.509], [0.698, 0.942, 5.253], [11.414, 5.864, 8.541]], "Ge": [[2.549, 1.53, 0.472], [6.874, 7.443, 13.913], [9.922, 3.963, 2.661], [11.554, 1.906, 7.222], [9.799, 12.954, 13.425], [4.88, 7.538, 5.661], [5.481, 10.718, 12.664], [2.113, 9.88, 6.973], [4.246, 2.693, 11.775], [7.354, 1.12, 3.515], [11.781, 9.382, 1.544], [3.051, 8.213, 0.1], [10.738, 13.546, 1.53], [0.13, 12.095, 8.892], [7.987, 1.814, 7.119], [12.328, 3.75, 2.115], [13.751, 3.712, 4.17], [0.702, 1.486, 7.667], [9.65, 5.887, 1.127], [5.453, 10.373, 2.065], [7.628, 1.887, 10.782], [3.624, 11.25, 8.396], [2.817, 5.646, 13.903], [6.067, 11.013, 8.774], [0.155, 8.681, 10.453], [1.509, 6.4, 3.593], [1.69, 13.214, 5.597], [0.448, 2.651, 14.059], [12.152, 9.718, 7.151], [10.852, 11.686, 4.698], [2.135, 3.464, 10.811], [7.431, 9.051, 8.246], [3.241, 0.42, 2.721], [8.0, 5.739, 6.702]], "Te": [[5.413, 7.346, 8.206], [3.651, 11.126, 0.176], [2.906, 2.623, 8.462], [5.655, 13.779, 2.719], [12.634, 10.505, 9.799], [6.921, 0.229, 8.863], [3.581, 9.638, 4.782], [7.32, 10.995, 0.089], [10.007, 4.553, 5.202], [12.763, 1.605, 0.662], [6.15, 3.434, 3.677], [2.619, 14.221, 12.986], [6.076, 3.561, 6.44], [3.134, 5.652, 5.571], [6.574, 11.955, 6.356], [4.422, 3.332, 14.353], [8.998, 1.699, 1.566], [7.166, 7.018, 4.519], [1.02, 7.793, 8.031], [13.547, 6.381, 4.49], [2.125, 11.43, 10.504], [14.101, 8.469, 0.472], [8.019, 5.135, 13.657], [8.895, 11.384, 11.328], [6.912, 0.596, 12.983], [1.652, 3.78, 2.684], [5.248, 7.574, 1.547], [2.616, 5.978, 11.244], [5.504, 8.219, 11.845], [11.886, 11.235, 14.135], [8.987, 11.926, 2.883], [6.126, 4.044, 10.542], [3.723, 13.612, 7.188], [11.898, 14.085, 12.147], [1.914, 12.643, 3.018], [12.285, 13.808, 4.071], [12.533, 9.775, 4.033], [13.539, 3.502, 7.789]]}}, "run_times": ["melt and quench on a learned NEP in LAMMPS, and an anneal on PET-MAD-S 1.6, 6 runs (100 atoms): 698 to 1,151 s each on 4 vCPUs (AMD EPYC, Intel Xeon).", "r²SCAN+rVV10 relaxation in VASP, 6 runs (100 atoms): 418 to 1,253 s each on 16 vCPUs (AMD EPYC, Intel Xeon).", "r²SCAN response to a field in VASP, 4 runs (100 atoms): 1,344 to 3,322 s each on 16 vCPUs (AMD EPYC, Intel Xeon).", "r²SCAN+rVV10 force constants in VASP, 4 runs (100 atoms): 587 to 820 s each on 16 vCPUs (AMD EPYC).", "r²SCAN+rVV10 elastic constants in VASP, 6 runs (100 atoms): 793 to 1,405 s each on 16 vCPUs (AMD EPYC, Intel Xeon).", "HSE06 levels in VASP, 4 runs (100 atoms): 145 to 276 s each on 16 vCPUs (AMD EPYC, Intel Xeon).", "r²SCAN optical spectrum in VASP, 4 runs (100 atoms): 542 to 740 s each on 16 vCPUs (AMD EPYC, Intel Xeon)."]}